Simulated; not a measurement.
{"formula": "Ti5Ga3", "space_group": "I4/mcm", "property": "magnetic ground state among collinear orders", "method": {"name": "r²SCAN", "program": "dft", "known_error": "On metals with no moment on V to Ni or in an f shell in our tests, it told rightly whether a magnet has a net moment or is an antiferromagnet in 4 of 7, gave moments to 7 of 18 that have no magnetic order, and made weak magnets' moments several times too large. Its competing phases and elements may have used one too. Put on one zero, their energies agreed within 0.13 meV per atom in nine of ten, but about one magnetic run in fifty ended in another state."}, "notes": ["The moments are spins alone, and a site's is that within a sphere whose radius is about 0.4 of its atom's shortest bond.", "A label such as Ti1 counts that element's sites, in the structure's order.", "r²SCAN can give a metal moments that are too large, or that the real one lacks, and can choose the wrong order."], "caution": "Some of these results are doubtful; see the notes after them.", "structure": {"cell": {"a": 10.221, "c": 4.963}, "sites": [["Ti", "4b", 0, 0.5, 0.25], ["Ti", "16k", 0.0783, 0.2233, 0], ["Ga", "4a", 0, 0, 0.25], ["Ga", "8h", 0.1633, 0.6633, 0]], "relaxed_in": "r²SCAN", "starting_structure": "a calculated one from the Materials Project"}, "values": {"magnetic_order": "antiferromagnetic", "kind_of_order_is_decided_in_this_method": false, "net_moment_μB_per_formula_unit": 0.0, "site_moments_μB": {"Ti1": [0.04, -0.04], "Ti2": [0.74, -0.74, 0.68, -0.68], "Ga2": [0.03, -0.03]}, "list_of_orders": [{"order": "the ground state's order (spins opposed in none of the Ti2–Ti2 pairs at 2.87 Å, none at 2.95 Å, half at 3.24 Å and half at 4.33 Å)", "energy_meV_per_magnetic_atom": 0.0}, {"order": "parallel spins", "energy_meV_per_magnetic_atom": 0}, {"order": "spins opposed in none of the Ti2–Ti2 pairs at 2.87 Å, none at 2.95 Å, all at 3.24 Å and all at 4.33 Å", "energy_meV_per_magnetic_atom": 3.5}, {"order": "spins opposed in half of the Ti2–Ti2 pairs at 2.87 Å, none at 2.95 Å, half at 3.24 Å and all at 4.33 Å", "energy_meV_per_magnetic_atom": 18.9}]}, "ground_state": {"method": "r²SCAN", "program": "dft", "energy_above_hull_meV_per_atom": 0}, "notes_on_the_results": {"notes": ["By their coarse meshes of k-points, the list's energies can be several meV off.", "Learned potentials relaxed some other structures of this formula and put them higher, and DFT didn't calculate them, so one may still be lower.", "The magnetic order is undecided, since the lowest states are too close to rank with confidence. One of them has a net moment of 3.4 μB per formula unit, and the values are for another. Spins are parallel out to 2.95 Å, and opposed in half of the Ti2–Ti2 pairs at 3.25 Å and in half at 3.42 Å.", "This is the lowest state found from 34 collinear starts. The list's distances and energies, per magnetic atom, are from rougher runs with fewer k-points, on the structure relaxed from parallel spins. With the two compared states relaxed and with the full k-points, this state lies 0.9 meV per magnetic atom below parallel spins. The list leaves out further states, from +23 up. The atoms that count as magnetic here are 4/5 of the Ti.", "In its magnetic order, a distortion shifts atoms by up to 0.01 Å, which is averaged out in the structure that is given."]}}